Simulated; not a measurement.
{"formula": "Eu2ZnGe2OS6", "space_group": "P-42_1m", "property": "the gap and the moments in HISS, a hybrid with two range separations", "method": {"name": "a middle-range hybrid, starting from the crystal as relaxed in r²SCAN", "program": "our DFT code", "run_in": "HISS", "in_general": "HISS has exact exchange only at middle range (Lucero et al., 2012). Spin–orbit coupling and zero-point motion are left out. Allowing for those, in our tests it usually beat HSE06 in main-group semiconductors above 1.5 eV (tetrahedral ones mostly within 0.3), copper and silver halides, and wide-gap ionic crystals, though there it stays too narrow. Narrower gaps were too wide, and transition-metal oxides' by up to 3 eV. Our DFT code gives the levels and the moments, and our own scripts find the band edges among them.", "caveats": ["With divalent europium a hybrid's gap can depend on the code. In HSE06, on the same structures of 18 such crystals, VASP's gap was 6 to about 75% narrower than that of our DFT code, with a median of 13%. The difference was mostly about 0.2 eV, so it matters most in narrow gaps. Our DFT code is probably nearer to HSE06's own result, since its all-electron and PAW gaps agreed within 3% in three such crystals, though no independent code has confirmed that.", "The authors of HISS fitted its three parameters partly to the band gaps of a small set of solids, and this crystal may have been among them."]}, "notes": ["Our DFT code calculated the crystal as relaxed in r²SCAN, with no atom moved and in its magnetic order, in HISS, which has exact exchange only at middle range, on PBE: at most 36%, where two electrons are 0.8 Å apart, and none where they meet or are far apart."], "values": {"band_gap_by_HISS_in_eV": 2.59, "excess_of_the_least_direct_gap_over_the_band_gap_by_HISS_in_eV": 0.05}, "structure": {"cell": {"a": 9.369, "c": 6.147}, "sites": [["Eu", "4e", 0.8429, 0.6571, 0.0008], ["Ge", "4e", 0.8726, 0.3726, 0.5791], ["Zn", "2b", 0.5, 0.5, 0.5], ["S", "8f", 0.6742, 0.4371, 0.7492], ["S", "4e", 0.8657, 0.3657, 0.2279], ["O", "2c", 0, 0.5, 0.7006]], "relaxed_in": "r²SCAN", "starting_structure": "a measured one from the Crystallography Open Database"}, "notes_on_the_results": {"notes": ["Band gap (HISS): 2.59 eV, indirect, from a point near k = (0.31, 0.31, 0) to Γ. At their nearest, the two edges' k-points lie 0.29 Å⁻¹ apart. Both edges belong to the majority spin. The least direct gap within one spin is 2.64 eV, at Γ. r²SCAN's own gap is 0.15 eV, from Z to Γ, and its least direct gap within one spin is 0.17 eV. Here k is in the reciprocal axes of the conventional cell. With divalent europium the gap in other hybrids depends on the code: VASP's is usually narrower than our DFT code's.", "Moments in HISS: Eu 6.87 (6.81 before) μB, with a net moment of 14.00 μB per formula unit."]}, "run_times": {"this_calculation": ["Our DFT code, HISS single point with band energies, 2 runs (24 atoms, 16 k-points, spin-polarised): 11 min (bands at 2 k-points) and 12 min (bands at 3 k-points) on 16 vCPUs."]}}